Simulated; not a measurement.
{"what": "The passage of one Sb atom through monolayer h-BN with a six-atom hole (one ring).", "series": ["Metals through monolayer h-BN with a six-atom hole (one ring) (the metal changes)", "Sb through openings in monolayer h-BN (the opening changes)", "Sb through sheets with a six-atom hole (one ring) (the sheet changes)"], "method": "Plane-wave PAW DFT in our DFT code, with a smooth cutoff about 510 eV, Gaussian smearing of 0.01 eV, a dipole correction and a search for lower electronic states at each minimum and top. Structures, and every value that names no other method, are from r²SCAN+rVV10 on Γ alone, at its own lattice constant. The values of HSE06+rVV10, rev-vdW-DF2, RPBE are single points at those structures, and not their own minima or saddles. HSE06's rVV10 has our DFT code's own fitted damping. RPBE has no dispersion. The periodic cell is neutral, with one guest, and the sheet free-standing, with no substrate, metal film or field. Energies are static, with no zero-point or thermal terms, and with collinear spin and no spin–orbit coupling.", "search": "The learned potential PET-MAD-S 1.6 proposed the structures: it dropped the atom on up to ten spots of each face (or of one, where they're alike) and put it at 16 random places in the sheet, all within 3.5 Å of the defect's middle, and relaxed 1 way through, of which 1 had its minima relaxed in DFT. The minima and tops given here were then relaxed in r²SCAN+rVV10, with every atom free and the cell fixed, the tops by a climbing elastic band. The atom was also dropped into the widest channel in r²SCAN+rVV10 itself. The path is the lowest over all those hops, which may be joined through copies by symmetry. Hops that looked far lower than the highest weren't climbed. No path was tried on which the atom stays behind in place of one of the sheet's, so a lower route may exist.", "lab_check": "The barriers are unchecked, as we found no measured one for a metal's passage through a known opening. Against related measurements, mostly on supported sheets or bulk crystals, r²SCAN+rVV10 missed two of our marks. Taking a top under the free atom's energy plus 0.3 eV as passable, it gave 4 of 5 reported outcomes (3 of them inferred with DFT's help), but not the only one that was blocked, Au at bilayer silica. For K on graphene it gave a binding 46% (0.46 eV) stronger, and a height just over 7% lower, than those on graphite, against marks of 25% and 7%. It met our marks on 6 bond lengths in graphene's holes (1.2% off on average; 4 are EXAFS fits of N-doped carbon powders) and on adatoms' sites and magnetism (5 of 6 right, but not Co's site).", "known_errors": "The search can miss a lower path or minimum. A second one, with other random starts and twice the effort, moved 5 of 58 random cases' barriers by over 0.1 eV: one down by 0.4 eV (53%), and four up by 8 to 14%. Another learned potential led DFT to a barrier over 0.1 eV lower in 2 of 27 (by 4 to 5%), and to such a deeper minimum in 1 of 28 (by 7% of its binding). Cells about twice as large moved 10 barriers by 0.05 eV on average (1.5% of their mean, but 45% of the smallest), and their binding energies by up to 7%, though the cases that depend most on the k-mesh weren't among them. In 4 cases VASP, on the same structures, differed by up to 0.02 eV in the barrier (at most 8%) and up to 0.13 eV in the binding energy (29% of that one).", "definitions": "A minimum counts if the guest has pulled none of the sheet's atoms from its place and lies within 4.3 Å of the defect's axis, or else only where no other was found. A landing is the lowest such one that an atom dropped from that side relaxed into, which can lie within the sheet, or at which the proposed paths stopped at over 0.5 Å from the middle on that side, if the way from there has the same top. A barrier is the path's top over that landing, so it leaves out the energy to get away again afterwards. The binding energy is the free atom's and the empty sheet's, less that of the deepest minimum that counts, which needn't lie on the path. A height is over the sheet's middle plane, as that lies about the atom. The solid metal is rhombohedral Sb.", "empty_sheet": {"cell": "B33N33", "unstrained_lattice_constant_A": 2.499, "faces_are_alike": true, "widest_straight_channel_radius_to_the_nuclei_A": 2.84, "buckling_A": 0.01, "cell_moment_muB": {"r²SCAN+rVV10": 0.0, "HSE06+rVV10": 0.0, "rev-vdW-DF2": 0.0, "RPBE": 0.0}, "highest_filled_and_lowest_empty_level_from_the_upper_vacuum_eV": {"r²SCAN+rVV10": [-5.41, -2.42], "HSE06+rVV10": [-6.14, -2.23]}, "about": "This is the lowest form that was found from starts near the plain cut. One whose atoms have hopped to other sites could be lower.", "largest_move_as_the_opening_relaxed_A": 0.33}, "free_atom_moment_muB": {"r²SCAN+rVV10": 3.0, "HSE06+rVV10": 3.0, "rev-vdW-DF2": 3.0, "RPBE": 3.0}, "outcome": "From above the atom relaxes as far as it does from below, so no barrier was found on the way in. What holds it back is the depth of its minimum. In r²SCAN+rVV10 the opening holds the atom 4.8 eV more tightly than the perfect sheet does, so getting away costs more than passing.", "energies": {"barrier_from_above_eV": {"r²SCAN+rVV10": 0.0}, "binding_energy_eV": {"r²SCAN+rVV10": 4.92, "HSE06+rVV10": 5.0, "rev-vdW-DF2": 5.02, "RPBE": 4.28}, "deepest_minimum_over_the_solid_metal_eV": {"r²SCAN+rVV10": -2.13}, "deepest_minimum_over_an_adatom_on_the_perfect_sheet_eV": {"r²SCAN+rVV10": -4.76, "HSE06+rVV10": -4.83, "rev-vdW-DF2": -4.85, "RPBE": -4.4}}, "agreement": {"binding_energy": "The 4 functionals span 0.74 eV (15% of r²SCAN+rVV10's value), and agree on the sign."}, "landing_from_above": {"height_A": 0.0, "nearest_neighbours_A": {"N": [2.04]}, "guest_hirshfeld_moment_muB": 0.81, "guest_bader_charge_e": 0.62, "largest_move_of_a_sheet_atom_A": 0.29, "cell_moment_muB": {"r²SCAN+rVV10": 1.0, "HSE06+rVV10": 1.0, "rev-vdW-DF2": 1.0, "RPBE": 1.0}, "highest_filled_and_lowest_empty_level_from_the_upper_vacuum_eV": {"r²SCAN+rVV10": [-5.23, -3.69], "HSE06+rVV10": [-5.58, -3.55]}}, "structures": {"about": "Cartesian positions in Å, from r²SCAN+rVV10, of the guest and of 24 of the sheet's atoms about its way.", "cell": [[14.996, 0.0, 0.0], [-7.498, 12.987, 0.0], [0.0, 0.0, 14.0]], "empty": ["B -1.15 3.59 0.00", "N 0.00 2.84 0.00", "N -1.25 5.06 0.00", "B 2.54 -2.80 0.00", "N 2.46 -1.42 0.00", "B 2.79 1.61 0.00", "N 3.77 0.70 0.00", "B 1.15 3.59 0.00", "N 2.49 2.91 0.01", "N 1.25 5.06 0.00", "B 3.69 -0.80 0.00", "B 5.03 1.44 0.00", "B 3.77 3.64 0.01", "B -5.03 1.44 0.00", "N -3.77 0.70 0.00", "B -2.54 -2.80 0.00", "N -1.28 -3.61 0.00", "B -3.69 -0.80 0.00", "N -2.46 -1.42 0.00", "B -2.79 1.61 0.00", "B -3.77 3.64 -0.01", "N -2.49 2.91 -0.01", "B 0.00 -3.22 0.00", "N 1.28 -3.61 0.00"], "landing_from_above": ["Sb 0.01 0.92 0.01", "B -1.23 3.66 0.01", "N 0.00 2.96 0.02", "N -1.25 5.09 0.01", "B 2.52 -2.81 0.00", "N 2.43 -1.44 0.00", "B 2.52 1.50 0.00", "N 3.68 0.72 0.00", "B 1.23 3.66 0.02", "N 2.47 2.91 0.01", "N 1.25 5.09 0.01", "B 3.65 -0.77 0.00", "B 4.97 1.43 0.00", "B 3.75 3.61 0.01", "B -4.97 1.43 -0.01", "N -3.68 0.72 -0.01", "B -2.53 -2.81 0.00", "N -1.28 -3.64 0.00", "B -3.65 -0.77 0.00", "N -2.43 -1.44 0.00", "B -2.52 1.50 0.00", "B -3.75 3.61 0.00", "N -2.47 2.90 0.00", "B 0.00 -3.25 0.00", "N 1.28 -3.64 -0.01"]}, "run_times": ["relaxation with r²SCAN+rVV10 in our DFT code (2 atoms): 4 s on 8 vCPUs (AMD EPYC).", "starting structures, relaxed by the learned potential PET-MAD-S 1.6 (66 atoms): 75 s on 4 vCPUs (AMD EPYC).", "r²SCAN+rVV10 relaxations in our DFT code, with searches for lower electronic states, 22 runs (66 to 67 atoms): 25 to 396 s each on 16 vCPUs (AMD EPYC, AMD EPYC 9755, Intel Xeon).", "a search for resting places and paths, by the learned potential PET-MAD-S 1.6 (67 atoms): 121 s on 8 vCPUs (Intel Xeon).", "single points in our DFT code, with searches for lower electronic states, by r²SCAN+rVV10, rev-vdW-DF2, RPBE, 3 runs (1 to 67 atoms): 45 to 96 s each on 16 vCPUs (AMD EPYC).", "HSE06+rVV10 single point in our DFT code, started from r²SCAN+rVV10's, with searches for lower electronic states, 2 runs (1 to 67 atoms): 16 to 23 s each on one H100.", "HSE06+rVV10 single point in our DFT code, started from r²SCAN+rVV10's, with searches for lower electronic states (66 atoms): 21 s on one H200.", "r²SCAN+rVV10 relaxation of the solid metal in our DFT code (2 atoms): 12 s on 8 vCPUs (AMD EPYC)."]}